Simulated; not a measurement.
{"formula": "CuCl2", "space_group": "C2/m", "property": "relaxed structure and ground state", "method": {"name": "r²SCAN0", "program": "dft", "in_general": "The crystal is relaxed with density functional theory in a plane-wave PAW code, using r²SCAN0, a hybrid of r²SCAN with a quarter of exact exchange, with spin. DFT starts from a learned potential's guess (PET-MAD or PET-OMat) where that lies near the starting structure, and from the starting structure too where the guess goes far. A few collinear magnetic orders are tried wherever a moment survives, and the relaxation keeps the starting symmetry unless such an order lowers it. All this is at 0 K, for perfectly ordered crystals, without zero-point energy, spin–orbit coupling, a Hubbard U or long-range dispersion forces. Here r²SCAN relaxes each crystal first and searches its magnetic orders. r²SCAN0 then relaxes it again on a coarser k-mesh, and its energy is corrected to the usual mesh by the change that r²SCAN shows between the two. In HSE06, where we tested it, that leaves an error of about 2 meV per atom in an insulator, and up to 20 in a metal. Where both functionals give a crystal no moments and a gap of over 0.15 eV, and r²SCAN shows that the coarser mesh displaces its structure, that is corrected in the same way."}, "values": {"volume_Å3_per_atom": 22.85, "density_g_per_cm3": 3.26, "formation_energy_eV_per_atom": -0.917, "band_gap_eV": 4.33, "least_direct_gap_eV": 4.35, "magnetic_order": "antiferromagnetic", "net_spin_moment_μB_per_formula_unit": 0.0, "largest_atomic_spin_moment_μB": 0.7}, "structure": {"cell": {"a": 6.896, "b": 3.305, "c": 6.809, "beta": 117.94}, "sites": [["Cu", "2a", 0, 0, 0], ["Cl", "4i", 0.2783, 0, 0.7764]], "relaxed_in": "r²SCAN0", "starting_structure": "a measured one from the Crystallography Open Database", "before_relaxation": {"space_group": "C2/m", "cell": {"a": 6.904, "b": 3.299, "c": 6.635, "beta": 119.5}, "sites": [["Cu", "2a", 0, 0, 0], ["Cl", "4i", 0.2754, 0, 0.7706]]}}, "measured": ["Measured at an unlisted temperature: a = 6.904 Å, b = 3.299 Å, c = 6.635 Å and β = 119.50° (Burns and Hawthorne, American Mineralogist 78, 187, 1993; COD 9001506). The relaxed volume is 4.2% larger. In the measured cell, the relaxed fractional coordinates put every atom within 0.04 Å of its measured place."], "notes_on_the_results": {"notes": ["Relaxed CuCl₂: space group C2/m, 3 atoms in the primitive cell, 22.85 Å³ per atom, 3.26 g/cm³", "Neighbours: Cu has 6 Cl (4 at 2.28 and 2 at 2.96 Å). Cl has 3 Cu (2 at 2.28 and 1 at 2.96 Å, the nearest two 93° apart). The shortest Cu–Cu distance is 3.31 Å.", "The strongest bonds, judged by their lengths, form chains, and the shortest contact between those is Cu–Cl at 2.96 Å.", "Formation energy: −0.917 eV per atom, from fcc Cu (space group Fm-3m) and Cl₂ molecules.", "Magnetism: antiferromagnetic, with no net moment. Spins are opposed in half of the Cu–Cu pairs at 3.31 Å and in 1/4 at 3.82 Å. The spins form (1 1 −2) layers 2.4 Å apart, two up and two down. The moments within atomic spheres, whose radii are about 0.4 of each atom's shortest bond and so grow with it, are Cu ±0.70; Cl ±0.13 and 0.00 μB. r²SCAN searched the magnetic orders from ten collinear starts, and its best with opposed spins was then relaxed in r²SCAN0 too. In r²SCAN0 that lies 0.3 meV per Cu above parallel spins, which is too little to rank them. In r²SCAN itself, the best order with opposed spins lies 10.6 meV per Cu below parallel spins.", "r²SCAN had relaxed the crystal to 22.87 Å³ per atom.", "Band gap (r²SCAN0): 4.33 eV, indirect. The least direct gap is 4.35 eV. That is in the zone of the magnetic cell, which is 4 times as large as the crystal's primitive cell and folds its bands. On this structure r²SCAN's gap is 1.20 eV, and its least direct gap is 1.28 eV."]}, "run_times": {"this_calculation": ["r²SCAN single point, 14 runs: from 4 s (3 atoms, 192 k-points, light settings) to 14 s (6 atoms, 96 k-points, spin-polarised, light settings) on 4 vCPUs, summing to 1.9 min.", "r²SCAN single point, 4 runs (12 atoms, spin-polarised): from 4 s to 17 s (both of those: 48 k-points, light settings) on 16 vCPUs, summing to 36 s.", "r²SCAN relaxation (3 atoms, 324 k-points, spin-polarised, 8 steps): 22 s on 4 vCPUs (Intel Xeon).", "r²SCAN relaxation, 4 runs (spin-polarised): from 6 s (3 atoms, 576 k-points, 2 steps) to 20 s (12 atoms, 200 k-points, 5 steps) on 16 vCPUs (AMD EPYC), summing to 43 s.", "r²SCAN0 single point, 2 runs (spin-polarised): 14 s (3 atoms, 128 k-points) and 35 s (12 atoms, 32 k-points) on 16 vCPUs (AMD EPYC).", "PBEsol+U single point, 4 runs (spin-polarised): from 3 s (3 atoms, 50 k-points) to 7 s (12 atoms, 12 k-points) on 4 vCPUs, summing to 18 s.", "PBEsol+U search for the lowest filling of the orbitals, 2 runs (spin-polarised, light settings): 3 s (3 atoms, 50 k-points) and 7 s (12 atoms, 12 k-points) on 4 vCPUs.", "r²SCAN0 single point, 2 runs (spin-polarised): 66 s (3 atoms, 128 k-points) and 2.6 min (12 atoms, 32 k-points) on 16 vCPUs (AMD EPYC).", "r²SCAN0 relaxation, 2 runs (spin-polarised): 33 s (3 atoms, 128 k-points, 7 steps) and 90 s (12 atoms, 32 k-points, 6 steps) on 16 vCPUs (AMD EPYC).", "r²SCAN single point with band energies, 3 runs (12 atoms, 144 k-points, spin-polarised): from 16 s (bands at 156 k-points) to 30 s (bands at 45 k-points) on 16 vCPUs, summing to 62 s.", "r²SCAN0 single point with band energies (12 atoms, 30 k-points, bands at 8 k-points, spin-polarised): 42 s on 16 vCPUs (AMD EPYC).", "Together these used 2.8 vCPU-hours."]}}